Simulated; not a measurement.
{"formula": "LuOCl", "space_group": "R-3m", "property": "relaxed structure and formation energy", "method": {"name": "r²SCAN+rVV10", "program": "dft", "known_error": "On layered crystals in our tests, it missed measured formation enthalpies by 0.08 eV per atom and volumes by 1.9% on average. Its competing phases and elements may have used any of our builds. Put on one zero, their energies agreed within 0.13 meV per atom in nine of ten, but about one magnetic run in fifty ended in another state."}, "notes": ["A learned potential took the relaxation's first steps, and DFT finished it. No distortion of lower symmetry was looked for, except any that an order of spins or orbitals brings, so the crystal may be unstable against one.", "The hull is built from a list of measured and predicted phases of these elements, in the same method. Most of those were relaxed by a learned potential and then loosely by DFT, which in a few left the potential's cell as it was.", "The formation energy is relative to hcp Lu (ferromagnetic in r²SCAN+rVV10, unlike the real metal; the moments lower that metal by about 25 meV per Lu atom), O₂ molecules and Cl₂ molecules.", "The gap in r²SCAN+rVV10 is typically 20 to 30% too narrow, by our tests."], "values": {"formation_energy_eV_per_atom": -3.455, "energy_above_hull_meV_per_atom": 0, "cohesive_energy_eV_per_atom": 6.37, "band_gap_eV": 4.93, "gap_is_direct": false, "least_direct_gap_eV": 5.31, "density_g_per_cm3": 6.92, "volume_Å3_per_atom": 18.12, "magnetic_order": "none", "dimensions_of_bonding": 2, "is_polar": false, "nearest_neighbours_Å": {"Lu–O": 2.2, "Lu–Cl": 2.73}, "neighbours": {"Lu": "4 O (3 at 2.20 and 1 at 2.23 Å) and 3 Cl at 2.73 Å", "O": "4 Lu (3 at 2.20 and 1 at 2.23 Å)", "Cl": "3 Lu at 2.73 Å"}, "shortest_distances_of_other_pairs_Å": {"Lu–Lu": 3.52}, "lowest_mixture_of_other_formulas": [{"formula": "Lu3O4Cl", "space_group": "Cmcm", "share_of_atoms": 0.667, "formation_energy_eV_per_atom": -3.712, "structure_is_from": "OQMD"}, {"formula": "LuCl3", "space_group": "R-3", "share_of_atoms": 0.333, "formation_energy_eV_per_atom": -2.621, "structure_is_by_analogy": true}], "energy_above_that_mixture_meV_per_atom": -106}, "measured": ["Measured: formation enthalpy -976.9 kJ/mol, or -3.375 eV/atom (powder, average of published experimental values).", "Measured: formation enthalpy -976.9 kJ/mol (powder, average of published experimental values)."], "structure": {"cell": {"a": 3.685, "c": 27.727}, "sites": [["Lu", "6c", 0, 0, 0.2172], ["O", "6c", 0, 0, 0.1366], ["Cl", "6c", 0, 0, 0.3877]], "relaxed_in": "r²SCAN+rVV10", "before_relaxation": {"source": "a calculated one from the Alexandria database", "space_group": "R-3m", "cell": {"a": 3.709, "c": 29.691}, "sites": [["Lu", "6c", 0, 0, 0.2136], ["O", "6c", 0, 0, 0.1386], ["Cl", "6c", 0, 0, 0.3951]]}}, "notes_on_the_results": {"notes": ["Through its 4 O and 3 Cl, Lu shares edges with 9 Lu.", "The strongest bonds, judged by their lengths, form layers, and the shortest contact between those is Cl–Cl at 3.69 Å.", "Learned potentials relaxed some other structures of this formula and put them higher, and DFT didn't calculate them, so one may still be lower. The nearest are in space groups P4/nmm and Pmmn, and are estimated to lie about 45 and 55 meV per atom higher.", "The relaxed crystal is itself among the listed phases, one built by analogy with a form of TmOCl.", "No moments survive from a start with parallel spins.", "The band gap is indirect, from Γ to a point near k = (0.34, 0.33, 0.5). The least direct gap lies at Γ. Here k is in the reciprocal axes of the conventional cell."]}, "run_times": {"relaxation_and_ground_state": ["The learned potential PET-MAD, first guess at the structure, which DFT may not use (6 atoms): 11 s on 4 vCPUs (AMD EPYC).", "r²SCAN+rVV10 single point (6 atoms, 100 k-points, spin-polarised): 6 s on 4 vCPUs (AMD EPYC).", "r²SCAN+rVV10 relaxation (6 atoms, 100 k-points, 8 steps): 9 s on 4 vCPUs (AMD EPYC).", "r²SCAN+rVV10 relaxation (6 atoms, 432 k-points, 2 steps): 5 s on 16 vCPUs (AMD EPYC).", "r²SCAN+rVV10 single point with band energies, 2 runs (6 atoms, 100 k-points): 6 s (bands at 32 k-points) and 7 s (bands at 81 k-points) on 4 vCPUs (AMD EPYC).", "Together these used 3.9 vCPU-minutes."]}}